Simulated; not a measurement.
{"formula": "RbTi2(PO4)3", "space_group": "R-3c", "property": "the thermal expansion, the Grüneisen parameter, and the volume and bulk modulus when warm", "method": {"name": "quasi-harmonic phonons, starting from the crystal as relaxed in r²SCAN", "program": "The DFT code; the learned potential PET-OMAD; the learned potential PET-MAD; the learned potential PET-OMat", "settings": {"functional": "r2SCAN", "axes": false}, "run_in": "r²SCAN", "by_quantity": ["bulk modulus: r²SCAN, Reuss's bound at 300 K", "Grüneisen parameter: r²SCAN, quasi-harmonic to first order, at 300 K", "heat capacity: r²SCAN, quasi-harmonic to first order, at constant pressure, with the electrons' part, if any, at 300 K", "linear thermal expansion: r²SCAN, quasi-harmonic to first order, at 300 K; a mean over directions", "mean linear thermal expansion: r²SCAN, quasi-harmonic to first order; a mean over directions"], "in_general": "Phonons at a few wavevectors are calculated with the crystal pulled and pushed, after relaxing it in the chosen functional. Grüneisen's relation gives the expansion, at the volume of 0 K. Further anharmonicity and magnetic disorder are left out. For 50 simple crystals at 300 K, PBEsol and r²SCAN were typically 5–10% off measurement, and one time in ten a quarter off (Adachi, 2009; Corruccini and Gniewek, 1961; others). The DFT code gives the forces and stresses. Our own scripts take the compliance and the phonons by finite differences, and sum over the modes. Learned potentials, on structures that they relaxed, usually guide the choice of wavevectors and swelling.", "caveats": ["Learned potentials only chose its wavevectors and screened its stability.", "This first-order formula was chosen here over the full quasi-harmonic one because it matched measured expansions better, and this crystal may have been among those compared."]}, "caution": "Some of these results are doubtful; see the notes after them.", "structure": {"cell": {"a": 8.335, "c": 23.659}, "sites": [["Rb", "6b", 0, 0, 0], ["Ti", "12c", 0, 0, 0.1511], ["P", "18e", 0.2794, 0, 0.25], ["O", "36f", 0.0314, 0.2011, 0.898], ["O", "36f", 0.0657, 0.2121, 0.1995]], "relaxed_in": "r²SCAN", "starting_structure": "a measured one from the Crystallography Open Database"}, "values": {"mean_linear_thermal_expansion_at_300_K_by_r²SCAN_in_10⁻⁶/K": -0.5, "mean_linear_thermal_expansion_from_300_to_1000_K_by_r²SCAN_in_10⁻⁶/K": 0.8, "mean_Grüneisen_parameter_at_300_K_by_r²SCAN": -0.08, "thermal_pressure_coefficient_at_300_K_by_r²SCAN_in_MPa/K": -0.17, "Reuss_bulk_modulus_at_300_K_by_r²SCAN_in_GPa": "122.7 (and 124.1 at 0 K without vibrations)", "heat_capacity_at_constant_pressure_at_300_K_by_r²SCAN_in_J/(K·mol_of_atoms)": 16.5, "volume_at_300_K_with_vibrations_by_r²SCAN_in_Å³_per_atom": "13.24 (and 13.18 without them)", "mean_linear_thermal_expansion_at_300_K_in_the_full_quasi-harmonic_approximation_by_r²SCAN_in_10⁻⁶/K": -0.5, "share_of_the_positive_part_of_the_expansion_at_300_K_that_modes_with_a_negative_Grüneisen_parameter_cancel_by_r²SCAN_in_%": 117}, "notes_on_the_results": {"notes": ["Thermal expansion, quasi-harmonic to first order, in the DFT code with r²SCAN. The phonons are frozen waves at 2 special wavevectors, in supercells of up to 72 atoms, with the crystal pulled and pushed by up to 0.8%. The wavevectors were chosen by the learned potentials PET-OMAD and PET-MAD, which give −0.5 and −0.3 × 10⁻⁶/K for the mean coefficient, on structures that the potentials relaxed and DFT didn't. In our tests on smaller cells such a set typically missed a denser one's mean coefficient by 1%, and one time in ten by 4%.", "At 300 K the mean linear coefficient is −0.5 × 10⁻⁶/K. The mean coefficient is −2.2 at 100 K, −1.3 at 200 K, 0.1 at 400 K, 0.6 at 500 K, 1.1 at 700 K, 1.4 at 1000 K and 1.6 at 1300 K, and averages 0.8 from 300 to 1000 K. The modes and the stiffness are kept as at 0 K, so a real crystal's coefficient usually rises further when hot.", "At 300 K the coefficient is the mean Grüneisen parameter, −0.08, times the heat capacity, 2.07 J/(K cm³), over three times the bulk modulus, 122.4 GPa by Reuss's bound, all at the volume that zero-point motion gives at 0 K. The first two multiply to the thermal pressure coefficient, by which the pressure rises at fixed volume: −0.17 MPa/K. The full quasi-harmonic approximation, which lets the crystal soften as it swells and here, as a simplification, takes each frequency as a straight line in the strain, gives −0.5 × 10⁻⁶/K, and in insulators tends to overshoot.", "The lowest third of the modes, at 155 cm⁻¹ on average and with 60% of their kinetic energy on O, have a Grüneisen parameter of −1.07, and add −2.9 × 10⁻⁶/K to the mean coefficient. For the middle third (392 cm⁻¹, 73% on O) those are 0.82 and 1.7, and for the highest (893 cm⁻¹, 68% on O) 0.81 and 0.7. In our test, a finer set of wavevectors typically moved such a parameter by under 0.1, but by up to 0.4, and a frequency by up to 6%.", "Modes with a negative Grüneisen parameter, which stiffen as the crystal swells, take 3.3 × 10⁻⁶/K from the mean coefficient, which is more than the rest adds. They lie at 100 cm⁻¹ on average, with 61% of their kinetic energy on O.", "Zero-point motion changes the static crystal's volume by +0.61%, and warming to 300 K by a further −0.12%, which makes 13.24 Å³ per atom. That takes the bulk modulus from the static crystal's 124.1 GPa to 122.7. The heat capacity at 300 K is 16.5 J/(K·mol of atoms) at constant volume, and 16.5 at constant pressure.", "The calculated modes' frequencies follow, in cm⁻¹ at the volume of 0 K, with each one's Grüneisen parameter under an even pressure in brackets. At q = (1/2, 0, 1/2), which stands for 50.0% of the zone: 2 × 41 (−6.08), 2 × 54 (1.21), 2 × 76 (−8.14), 2 × 102 (−0.35), 2 × 105 (−3.44), 2 × 114 (−0.04), 2 × 124 (−1.47), 2 × 146 (−1.11), 2 × 155 (−0.13), 2 × 159 (−1.47), 2 × 169 (−0.31), 2 × 188 (−0.33), 2 × 199 (−0.05), 2 × 210 (0.96), 2 × 227 (0.53), 2 × 232 (0.32), 2 × 246 (0.46), 2 × 255 (−0.07), 2 × 274 (0.04), 2 × 277 (0.75), 2 × 298 (1.46), 2 × 302 (1.12), 2 × 310 (1.26), 2 × 331 (1.55), 2 × 336 (1.58), 2 × 343 (1.15), 2 × 360 (0.18), 2 × 387 (0.02), 2 × 414 (−0.16), 2 × 434 (0.49), 2 × 441 (0.91), 2 × 449 (0.93), 2 × 460 (0.99), 2 × 546 (0.38), 2 × 550 (0.49), 2 × 554 (0.50), 2 × 562 (0.43), 2 × 573 (0.48), 2 × 584 (0.43), 2 × 633 (0.82), 2 × 635 (1.02), 2 × 649 (0.94), 2 × 966 (0.95), 2 × 973 (0.94), 2 × 975 (0.93), 2 × 975 (1.01), 2 × 994 (1.02), 2 × 1004 (1.19), 2 × 1007 (1.15), 2 × 1046 (0.88), 2 × 1049 (0.90), 2 × 1060 (0.94), 2 × 1183 (0.81), 2 × 1203 (0.80). At q = (0, 1/2, 1), which stands for 50.0% of the zone: 46 (−0.81), 47 (−0.23), 47 (0.07), 51 (−1.78), 80 (−5.68), 87 (−1.07), 91 (−3.90), 100 (−5.94), 109 (−1.90), 111 (−4.49), 113 (0.42), 116 (−3.68), 116 (0.06), 119 (−1.81), 128 (−0.08), 137 (−1.13), 142 (−1.70), 147 (−0.72), 148 (−0.55), 163 (−0.29), 167 (−0.99), 172 (0.21), 179 (−0.05), 185 (−0.22), 190 (−0.03), 193 (−0.56), 196 (−0.19), 198 (−1.28), 222 (0.12), 230 (0.05), 236 (−0.07), 242 (1.61), 247 (0.55), 266 (1.66), 266 (−0.58), 274 (−0.07), 275 (−0.04), 283 (0.67), 291 (1.58), 294 (1.10), 296 (1.54), 296 (1.94), 298 (1.94), 309 (1.72), 310 (1.61), 315 (2.15), 317 (1.41), 321 (0.66), 321 (1.42), 345 (1.48), 347 (0.40), 350 (0.86), 352 (0.21), 359 (1.38), 382 (−0.07), 382 (0.18), 399 (0.01), 401 (−0.15), 424 (−0.08), 426 (0.29), 443 (0.84), 443 (0.79), 449 (1.08), 461 (1.12), 465 (0.84), 467 (0.92), 534 (0.26), 542 (0.18), 545 (0.36), 547 (0.39), 551 (0.32), 558 (0.19), 563 (0.59), 565 (0.65), 567 (0.46), 576 (0.61), 582 (0.52), 582 (0.55), 623 (0.74), 630 (0.73), 639 (0.96), 648 (1.02), 648 (0.84), 651 (1.11), 967 (0.91), 970 (1.00), 971 (1.01), 972 (0.95), 974 (1.03), 978 (0.84), 978 (0.89), 978 (1.00), 989 (1.12), 991 (0.97), 1002 (1.17), 1005 (1.16), 1006 (1.16), 1007 (1.14), 1041 (0.87), 1046 (0.88), 1050 (0.88), 2 × 1057 (0.95), 1059 (0.92), 1173 (0.89), 1194 (0.82), 1200 (0.76), 1204 (0.80). Here q is in the reciprocal axes of the conventional cell.", "In DFT the crystal is stable at the wavevectors that were calculated, near the volume that zero-point motion gives it, and hasn't been tested elsewhere. It is stable throughout the zone in the learned potentials PET-OMAD, PET-MAD and PET-OMat, on structures that the potentials relaxed and DFT didn't. Left out are defects, melting and other changes of phase, and any anharmonicity beyond the modes' shift with strain."], "on_the_method": {"caveats": ["The wavevectors were chosen by the learned potentials PET-OMAD and PET-MAD, which give −0.5 and −0.3 × 10⁻⁶/K for the mean coefficient, on structures that the potentials relaxed and DFT didn't. In our tests on smaller cells such a set typically missed a denser one's mean coefficient by 1%, and one time in ten by 4%.", "For the middle third (392 cm⁻¹, 73% on O) those are 0.82 and 1.7, and for the highest (893 cm⁻¹, 68% on O) 0.81 and 0.7. In our test, a finer set of wavevectors typically moved such a parameter by under 0.1, but by up to 0.4, and a frequency by up to 6%."]}}, "run_times": {"this_calculation": ["The learned potential PET-OMAD, relaxation, and quasi-harmonic phonons in supercells (36-atom unit cell): 1.9 min on 16 vCPUs (AMD EPYC).", "The learned potential PET-MAD, relaxation, and quasi-harmonic phonons in supercells (36-atom unit cell): 2.0 min on 16 vCPUs (Intel Xeon).", "The learned potential PET-OMat, relaxation, and quasi-harmonic phonons in supercells (36-atom unit cell): 88 s on 16 vCPUs (Intel Xeon).", "r²SCAN single point, 22 runs (36 atoms, 4×4×4 k-mesh): 23 to 47 s each on 4 vCPUs (AMD EPYC), summing to 12 min.", "r²SCAN single point, 114 runs: from 9 s (36 atoms, 4×4×4 k-mesh) to 2.2 min (72 atoms, 18 k-points) on 16 vCPUs, summing to 69 min.", "Together these used 21 vCPU-hours."]}}